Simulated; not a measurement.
{"property": "core-level binding energies and their shifts (XPS)", "surface": "Si(100)-(2×1), with one H on each dimer atom", "species": "NH2 (amino radical), adsorbed whole. Its N is bonded to 1 Si of the surface. Within the slab 1 Si–Si bond opened.", "structure_from": "r²SCAN+rVV10 in our DFT code relaxed it, after a search with a learned potential. It's the lowest structure found in which the adsorbate stays whole, but the search also met a lower product of a reaction. In that functional it lies at -1.69 eV from the clean slab and the free adsorbate.", "series": ["Core levels after adsorption of NHx on Si(100)-(2×1), with one H on each dimer atom, changing the number of H", "Core levels after adsorption of the radicals CH3, NH2, OH and F on Si(100)-(2×1), with one H on each dimer atom, changing the element", "Core levels after adsorption of NH2 on H-ended (100) faces, changing the semiconductor", "Core levels after adsorption of NH2 on H-ended Si, changing the face", "Core levels after adsorption of NH2 on the metals, nitrides and oxides that meet in selective deposition, changing the surface", "Core levels after adsorption of NH2 on Si(100), changing how the surface is ended"], "slab": "The slab was cut from the bulk crystal, with 7 atomic layers and an H-capped back. The lowest 2 layers and their H are held. Here its cell has 56 Si, 26 H and N in all, on 1.18 nm², which makes 0.85 of the added species per nm². This is the flat monohydride, whereas a wafer that was last cleaned in HF is rougher and richer in H.", "definition": "A binding energy is the energy that takes one electron out of that atom's core shell, with the other electrons relaxed and the nuclei held, as in the main line of an X-ray photoelectron spectrum (XPS). It counts from the clean face's vacuum level, with the substrate's own lines held where they are on the clean face, as spectra are aligned in practice. A measured spectrum counts from the sample's Fermi level, and so lies several eV lower, so it's the distances between the lines here, the substrate's included, that compare with one. A shift is this line less the other, so that a positive one is a higher binding energy. Its initial-state part is the change in the depth of the shell's Kohn–Sham level without a hole, and its final-state part is the rest, which is negative where the hole is better screened. Satellites, multiplets and vibrations are left out.", "method": "Plane-wave PAW DFT in VASP 6.6.1, in r²SCAN, HSE06 and PBEsol, all on that one structure, with a cutoff of 450 eV, real-space projectors, Gaussian smearing of 0.05 eV, a shifted 2×2 mesh, and the Coulomb kernel cut off across the vacuum. The PAW files are Si_GW, H and N_GW. Each energy is the difference of two self-consistent total energies, with and without the hole (ΔSCF). The hole is spherical and has no spin, and the rest of the core is frozen. The runs are spin-polarised, with the total moment held at 1 μB. The electron leaves the slab. Our own classical correction turns the thin slab, with a hole in every cell, into a thick solid with one hole. It treats the hole as a charge in a layered dielectric (after Komsa and Pasquarello, Phys. Rev. Lett. 110, 095505, 2013), whose permittivity is the slab's own answer to a field in r²SCAN. With a hole the bands' fillings are held, with few or no empty bands, so VASP's warnings of too few bands and of their order are expected. The energy is minimised until a step gains under 3 meV, or for at most 21 steps (twice, if those still gain over 30), in PBEsol from the ground state's orbitals, and then in each other functional from the last one's. That aims at the state which grows out of the ground state, though where the hole pulls an empty level down, electrons can drift into it. HSE06 took one point of that mesh, plus r²SCAN's change from there to the whole mesh. Charges are Bader's, from critic2, and count the hole's own. They're only a rough guide to a shift, since a hole makes its atom's basin swell, and the border between two atoms of one element moves easily. So a species' gain of Bader electrons overstates what the hole draws from the slab, most of all where its atom is bonded to the surface. A bond here is a distance within about 0.4 Å of the sum of two covalent radii.", "scale": "The calculation gives only differences, so each functional is made to match one measured line of each element, which no shift depends on: N 1s at 405.52 eV in NH3 gas (as given by Jana and Herbert, 2023); Si 2p3/2 at 107.1 eV in SiH4 gas (our estimate from the 107.3 eV that Ozaki et al., 2016 give for Si 2p, which we take for the doublet's centre).", "known_errors": "Our lab check was on bare and ended faces of Si, Ge, diamond and SiC, small organic molecules on Si and Ge, and bare III–V faces. r²SCAN missed 31 measured shifts between two lines of one element in one sample by 0.12 eV on average, or 25% of their mean size (HSE06 by 0.12 eV and PBEsol by 0.14 eV), and by 0.6 at most, and had the right sign in 24 of the 25 of 0.2 eV or more. It missed 6 distances between lines of unlike elements by 0.17 eV on average, or 0.06% (HSE06 by 0.16 eV and PBEsol by 0.24 eV), and by 0.3 at most. In a change of those from one species or surface to another it missed by 0.23 eV, or 25% of the changes' mean size. That met our own marks. It had no case like this one, with such a species on this sort of substrate, so these values' errors may be larger. On the molecules by which we chose the PAW files, r²SCAN's shifts differed on average from those of all-electron PySCF, whose whole core relaxes, by 0.04 eV for N (1%; 8 molecules; 0.02 eV in the final-state part alone) and 0.18 eV for Si (7%; 6 molecules; 0.11 eV in the final-state part alone). In tests on a few insulators and semiconductors, a line moved by 0.03 eV on average and 0.16 at most with the holes twice as far apart, at the same coverage (21 holes, in PBEsol); by 0.03 eV on average and 0.10 at most with a thicker slab (9 holes, in PBEsol); by 0.01 eV on average and 0.08 at most with a finer k-mesh (15 holes, in PBEsol); by 0.03 eV on average and 0.13 at most with a cutoff of 600 eV and exact projectors (9 holes, in r²SCAN). No shift of a surface species from a free molecule was checked against measurements, and such a one also has the error of the face's vacuum level. The lines are for this coverage, and include the field of the species in the other cells. In three PBEsol tests outside metals, a quarter of the coverage moved a line by 0.14 to 0.37 eV, or 14 to 27% of the species' change to the vacuum level. A line also depends on its structure: bonds 0.02 Å shorter moved one molecule's Hf 4f by 0.22 eV.", "substrate": {"about": "Its own lines are of a hole on one atom near the clean slab's middle, which is only 4 Å under its outermost atoms, moved by their initial-state shifts to the mean of that element's atoms there.", "binding_energy_eV": {"Si 2p3/2": {"r²SCAN": 103.85, "HSE06": 103.91, "PBEsol": 103.99}}, "standard_deviation_of_those_atoms'_levels_in_r²SCAN_eV": {"Si": 0.17}, "electronic_permittivity_in_the_slab's_middle_in_r²SCAN": 11.4, "change_of_the_vacuum_level_from_the_clean_face's_in_r²SCAN_eV": -0.25}, "lines": [{"line": "N 1s", "atom": "N1", "which_is": "N in NH2, bonded to 2 H, and to Si of the surface", "atoms_like_it_with_itself": 1, "bond_lengths_ang": {"H": [1.01, 1.01], "surface Si": [1.73]}, "height_over_the_clean_face's_outermost_heavy_atom_ang": 1.0, "binding_energy_eV": {"r²SCAN": 403.05, "HSE06": 403.03, "PBEsol": 403.03}, "shifts": [{"from": "free NH3's N bonded to 3 H", "eV": {"r²SCAN": -2.47, "HSE06": -2.49, "PBEsol": -2.49}, "initial-state_part_in_r²SCAN_eV": 0.63, "final-state_part_in_r²SCAN_eV": -3.1}], "in_r²SCAN": {"bader_charge_without_and_with_the_hole_e": [-1.6, -1.51], "species'_gain_of_bader_electrons_with_the_hole": 0.25, "correction_for_the_hole's_images_already_included_eV": 2.51}}, {"line": "Si 2p3/2", "atom": "Si2", "which_is": "surface Si bonded to H and 2 Si, and to N of the species", "atoms_like_it_with_itself": 1, "bond_lengths_ang": {"H": [1.51], "Si": [2.35, 2.35], "species N": [1.73]}, "height_over_the_clean_face's_outermost_heavy_atom_ang": 0.1, "binding_energy_eV": {"r²SCAN": 104.57, "HSE06": 104.61, "PBEsol": 104.59}, "shifts": [{"from": "the substrate's own line", "eV": {"r²SCAN": 0.73, "HSE06": 0.69, "PBEsol": 0.6}, "initial-state_part_in_r²SCAN_eV": 0.16, "final-state_part_in_r²SCAN_eV": 0.57}], "in_r²SCAN": {"bader_charge_without_and_with_the_hole_e": [1.48, 0.36], "correction_for_the_hole's_images_already_included_eV": 2.33}}, {"line": "Si 2p3/2", "atom": "Si3", "which_is": "surface Si bonded to H and 2 Si", "atoms_like_it_with_itself": 1, "bond_lengths_ang": {"H": [1.5], "Si": [2.32, 2.32]}, "height_over_the_clean_face's_outermost_heavy_atom_ang": 0.1, "binding_energy_eV": {"r²SCAN": 104.05, "HSE06": 104.18, "PBEsol": 104.03}, "shifts": [{"from": "the substrate's own line", "eV": {"r²SCAN": 0.2, "HSE06": 0.27, "PBEsol": 0.04}, "initial-state_part_in_r²SCAN_eV": 0.04, "final-state_part_in_r²SCAN_eV": 0.16}], "in_r²SCAN": {"bader_charge_without_and_with_the_hole_e": [0.47, -0.47], "moment_without_and_with_the_hole_muB": [0.26, 0.2], "correction_for_the_hole's_images_already_included_eV": 2.23}}], "agreement_of_the_functionals": {"shifts_whose_sign_they_agree_on": 2, "shifts_whose_sign_they_disagree_on": 0, "other_shifts_within_0.1_eV_of_zero_in_one_or_more": 1, "their_mean_span": "0.13 eV, or 11% of the shifts' mean size"}, "clean_face's_top_atoms'_binding_energies_in_r²SCAN_eV": ["Si bonded to H and 3 Si, 0.0 Å deep: 104.12", "Si bonded to 4 Si, 1.2 Å deep: 103.87"], "structure": {"about": "In Å, with z along the outward normal. The atoms with lines are numbered, and the rest of the species and the slab's nearest atoms follow.", "cell_ang": [[10.872, 0.0, 0.0], [0.0, 10.872, 0.0], [0.0, 0.0, 21.0]], "atoms": ["N1 0.00 0.00 0.00", "Si2 1.04 -1.04 -0.92", "Si3 3.73 -3.73 -0.98", "H -0.78 -0.40 0.51", "H 0.39 0.77 0.52", "H 4.56 -4.56 -0.04", "H 1.93 -1.93 -0.10", "Si 2.30 -5.04 -2.26", "Si 5.04 -2.30 -2.26", "Si 2.40 0.32 -2.26", "Si -0.32 -2.40 -2.26", "H -1.95 1.95 0.38", "Si -2.25 2.25 -1.04", "H -1.60 -3.84 0.35", "H 3.85 1.60 0.35"]}, "run_times": ["the ground state of a slab in VASP, in PBEsol and then r²SCAN, with its answer to a field (83 atoms): 927 s on 16 vCPUs (AMD EPYC).", "the ground state of a slab in VASP, in PBEsol and then r²SCAN and then HSE06 (83 atoms): 844 s on 16 vCPUs (AMD EPYC).", "a core hole of a slab in VASP, in PBEsol and then r²SCAN, 3 runs (83 atoms): 386 to 577 s each on 16 vCPUs (AMD EPYC).", "a core hole of a slab in VASP, in PBEsol and then r²SCAN and then HSE06, 3 runs (83 atoms): 400 to 583 s each on 16 vCPUs (AMD EPYC, Intel Xeon)."]}